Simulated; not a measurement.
{"formula": "La2Pt4Al3Si", "space_group": "P-4m2", "property": "relaxed structure and formation energy", "method": {"name": "r²SCAN", "program": "our DFT code", "known_error": "On alloys and other crystals with few anions or none in our tests, it missed measured formation enthalpies by 0.05 eV per atom and volumes by 1.5% on average. Its competing phases and elements may have used any of our builds. Put on one zero, their energies agreed within 0.13 meV per atom in nine of ten, but about one magnetic run in fifty ended in another state."}, "notes": ["A learned potential took the relaxation's first steps, and DFT finished it. No distortion of lower symmetry was looked for, except any that an order of spins or orbitals brings, so the crystal may be unstable against one.", "The values with spin–orbit coupling rest on a further run, with no atom moved. All the others leave it out. In our tests on six compounds, our DFT code and VASP differed by 0.01 eV per atom on average in the coupling's effect on the formation energy.", "The hull is built from a list of measured and predicted phases of these elements, in the same method. Most of those were relaxed by a learned potential and then loosely by DFT, which in a few left the potential's cell as it was.", "In our tests the cohesive energies of 22 transition metals missed by 0.4 eV per atom on average, and a compound carries its elements' errors in proportion.", "The states at the Fermi level are averaged over about 0.1 eV.", "A label such as Pt1 counts that element's sites, in the structure's order.", "The formation energy is relative to double hcp La, fcc Pt, fcc Al and diamond Si.", "Our list of phases has no other structure of this formula, so none was compared."], "caution": "Some of these results are doubtful; see the notes after them.", "structure": {"cell": {"a": 4.329, "c": 10.224}, "sites": [["La", "2g", 0, 0.5, 0.2564], ["Pt", "1a", 0, 0, 0], ["Pt", "1b", 0.5, 0.5, 0], ["Pt", "2g", 0, 0.5, 0.6246], ["Al", "1c", 0.5, 0.5, 0.5], ["Al", "2g", 0, 0.5, 0.8731], ["Si", "1d", 0, 0, 0.5]], "relaxed_in": "r²SCAN", "before_relaxation": {"source": "a calculated one from the Alexandria database", "space_group": "P-4m2", "cell": {"a": 4.36, "c": 10.196}, "sites": [["La", "2g", 0, 0.5, 0.256], ["Pt", "1a", 0, 0, 0], ["Pt", "1b", 0.5, 0.5, 0], ["Pt", "2g", 0, 0.5, 0.6247], ["Al", "1c", 0.5, 0.5, 0.5], ["Al", "2g", 0, 0.5, 0.8734], ["Si", "1d", 0, 0, 0.5]]}}, "values": {"formation_energy_eV_per_atom": -1.191, "energy_above_hull_meV_per_atom": 14, "cohesive_energy_eV_per_atom": 5.79, "band_gap_eV": 0.0, "states_at_fermi_level_per_eV_per_atom": 0.54, "unenhanced_sommerfeld_coefficient_mJ_per_K2_per_mol_of_atoms": 1.27, "density_g_per_cm3": 10.11, "volume_Å3_per_atom": 19.16, "magnetic_order": "none", "formation_energy_with_spin_orbit_eV_per_atom": -1.177, "band_gap_with_spin_orbit_eV": 0.0, "states_at_fermi_level_with_spin_orbit_per_eV_per_atom": 0.55, "dimensions_of_bonding": 3, "is_polar": false, "nearest_neighbours_Å": {"Pt–Al": 2.51, "Pt–Si": 2.51, "La–Pt": 3.29}, "neighbours": {"La": "8 Pt (4 at 3.29 and 4 at 3.40 Å), 6 Al (2 at 3.30 and 4 at 3.34 Å) and 2 Si at 3.30 Å", "Pt1 and Pt2": "4 Al at 2.52 Å, 4 Pt at 3.06 Å and 4 La at 3.40 Å [distorted cuboctahedron]", "Pt3": "3 Al (2 at 2.51 and 1 at 2.54 Å), 2 Si at 2.51 Å and 4 La at 3.29 Å", "Al1": "4 Pt at 2.51 Å, 4 Si at 3.06 Å and 4 La at 3.30 Å", "Al2": "5 Pt (4 at 2.52 and 1 at 2.54 Å) and 4 La at 3.34 Å", "Si": "4 Pt at 2.51 Å, 4 Al at 3.06 Å and 4 La at 3.30 Å"}, "lowest_mixture_of_other_formulas": [{"formula": "LaPt2Al2", "space_group": "I4/mmm", "share_of_atoms": 0.667, "formation_energy_eV_per_atom": -1.206, "structure_is_from": "Alexandria"}, {"formula": "La2Pt4AlSi3", "space_group": "P-4m2", "share_of_atoms": 0.333, "formation_energy_eV_per_atom": -1.204, "structure_is_from": "Alexandria"}], "energy_above_that_mixture_meV_per_atom": 14}, "notes_on_the_results": {"notes": ["In a separate calculation of its elastic constants at 0 K, a strain lowered the structure's energy, so it came out mechanically unstable. These values are for it undistorted.", "The relaxed crystal is itself among the listed phases, one from Alexandria.", "No lower state came from starting with parallel or opposed spins."]}, "run_times": {"relaxation_and_ground_state": ["The learned potential PET-MAD, first guess at the structure, which DFT may not use (10 atoms): 17 s on 4 vCPUs (Intel Xeon).", "Our DFT code, r²SCAN single point, 8 runs (10 atoms): from 12 s (196 k-points, light settings) to 42 s (64 k-points, spin-polarised) on 4 vCPUs (AMD EPYC), summing to 3.4 min.", "Our DFT code, r²SCAN single point, 4 runs (20 atoms, spin-polarised, light settings): from 18 s to 31 s (both of those: 96 k-points) on 16 vCPUs (AMD EPYC), summing to 87 s.", "Our DFT code, r²SCAN relaxation (10 atoms, 196 k-points, 4 steps): 15 s on 4 vCPUs (AMD EPYC).", "Our DFT code, r²SCAN relaxation (10 atoms, 486 k-points, 6 steps): 17 s on 16 vCPUs (AMD EPYC).", "Our DFT code, r²SCAN single point with band energies (10 atoms, 256 k-points, bands at 126 k-points): 16 s on 16 vCPUs (AMD EPYC).", "Our DFT code, r²SCAN single point with density of states (10 atoms, 147 k-points, 1,176-point k-mesh for the density of states): 13 s on 16 vCPUs (AMD EPYC).", "Our DFT code, r²SCAN+SOC single point with density of states (10 atoms, 147 k-points, 1,176-point k-mesh for the density of states): 37 s on 16 vCPUs (AMD EPYC).", "Together these used 61 vCPU-minutes."]}}